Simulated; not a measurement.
{"formula": "Cu2HgSiTe2Se2", "space_group": "Fmm2", "property": "phonon spectrum", "method": {"name": "harmonic phonons by finite displacements in r²SCAN+rVV10", "program": "The DFT code for the forces and phonopy 4.13 for the dynamical matrices, with our own scripts for the force constants, their interpolation and the sums", "known_error": "In our tests of r²SCAN on insulators without moments, the highest optical frequency at Γ, without any longitudinal shift, was typically 1.3% from the measured one (91 crystals) and the entropy at 298 K 1.2% (62), with nine in ten within about 6 and 4%, but one soft polar mode was 30% too low. Those tests had phonopy's usual interpolation, and not this one, which hasn't been tested against measurement. It's least sure for the softest sound waves, which it can make too stiff or too soft, and so for the displacements, above all in layers, chains or molecules."}, "notes": ["The force constants are from frozen waves at 5 distinct wavevectors, on a superlattice that is at least 11 Å across. The softest waves were calculated again with more k-points.", "The band gap in r²SCAN+rVV10 is too small for Born charges, so the LO–TO splitting is left out near Γ, and the top of each band of modes may be too low. So may the highest frequency, and any gap between the bands may be too wide or not be real.", "The sums over the modes are given whether or not the crystal survives to each temperature, and leave out anharmonicity and thermal expansion.", "An instability between the calculated wavevectors could be missed, as could a weak one to a uniform strain.", "The Debye temperature is that of a Debye spectrum with the same mean frequency, and can lie far from the usual one, which rests on the sound waves.", "Wavevectors q are in the reciprocal axes of the conventional cell.", "The values leave out spin–orbit coupling.", "The remaining notes are on the crystal's structure and ground state.", "r²SCAN+rVV10 puts Cu's and Ag's filled d levels too high, so such a compound's gap is typically 0.6 to 1.1 eV too narrow, and can close.", "With spin–orbit coupling a gap in r²SCAN+rVV10 is usually too narrow, so it needn't be nearer the real one than the gap without."], "caution": "Some of these results are doubtful; see the notes after them.", "structure": {"cell": {"a": 8.385, "b": 8.45, "c": 11.228}, "sites": [["Cu", "8b", 0.25, 0.25, 0], ["Hg", "4a", 0, 0, 0.2388], ["Si", "4a", 0, 0, 0.7257], ["Te", "8c", 0, 0.2257, 0.873], ["Se", "8d", 0.2225, 0, 0.6039]], "relaxed_in": "r²SCAN+rVV10", "starting_structure": "a calculated one from the Open Quantum Materials Database"}, "values": {"has_imaginary_modes": false, "highest_frequency_cm-1": 393, "optical_frequencies_at_gamma_cm-1": [23, 37, 50, 64, 88, 89, 114, 132, 140, 147, 153, 162, 167, 169, 181, 186, 186, 188, 335, 363, 383], "frequencies_at_zone_boundary_cm-1": {"q = (0, 0, 1)": [19, 33, 39, 44, 51, 53, 77, 84, 99, 111, 121, 137, 149, 160, 164, 165, 166, 177, 182, 186, 189, 346, 374, 388], "q = (1, 0, 0)": [25, 33, 34, 35, 49, 55, 67, 75, 108, 122, 130, 138, 140, 147, 163, 166, 175, 178, 182, 190, 192, 351, 366, 393], "q = (0, 1, 0)": [26, 32, 34, 36, 48, 57, 73, 79, 118, 119, 119, 144, 144, 148, 160, 166, 170, 178, 182, 188, 190, 339, 382, 392], "q = (1/2, 1/2, 1/2)": [30, 32, 43, 54, 58, 65, 78, 82, 102, 107, 122, 129, 146, 153, 159, 161, 176, 179, 183, 190, 191, 344, 373, 377]}, "dispersion_cm-1": {"(ζ, 0, 0)": {"ζ = 0": [0, 0, 0, 23, 37, 50, 64, 88, 89, 114, 132, 140, 147, 153, 162, 167, 169, 181, 186, 186, 188, 335, 363, 383], "ζ = 1/4*": [16, 17, 28, 37, 40, 51, 63, 84, 90, 113, 131, 142, 147, 152, 159, 168, 170, 181, 184, 186, 189, 338, 365, 381], "ζ = 1/2*": [27, 30, 34, 38, 59, 60, 70, 73, 91, 113, 131, 143, 148, 150, 155, 168, 171, 181, 185, 186, 190, 344, 368, 382], "ζ = 3/4*": [26, 34, 35, 42, 48, 61, 66, 77, 101, 117, 130, 140, 145, 147, 159, 166, 175, 178, 184, 188, 191, 349, 367, 389], "ζ = 1": [25, 33, 34, 35, 49, 55, 67, 75, 108, 122, 130, 138, 140, 147, 163, 166, 175, 178, 182, 190, 192, 351, 366, 393]}, "(0, ζ, 0)": {"ζ = 0": [0, 0, 0, 23, 37, 50, 64, 88, 89, 114, 132, 140, 147, 153, 162, 167, 169, 181, 186, 186, 188, 335, 363, 383], "ζ = 1/4*": [17, 19, 24, 33, 46, 55, 64, 88, 88, 113, 127, 141, 149, 154, 160, 166, 166, 181, 186, 188, 189, 337, 366, 381], "ζ = 1/2*": [24, 31, 31, 40, 62, 65, 77, 77, 87, 115, 123, 141, 151, 152, 157, 164, 164, 181, 188, 189, 190, 339, 373, 382], "ζ = 3/4*": [26, 34, 36, 39, 56, 60, 69, 83, 102, 117, 125, 139, 149, 150, 161, 162, 168, 179, 186, 189, 189, 339, 380, 388], "ζ = 1": [26, 32, 34, 36, 48, 57, 73, 79, 118, 119, 119, 144, 144, 148, 160, 166, 170, 178, 182, 188, 190, 339, 382, 392]}, "(0, 0, ζ)": {"ζ = 0": [0, 0, 0, 23, 37, 50, 64, 88, 89, 114, 132, 140, 147, 153, 162, 167, 169, 181, 186, 186, 188, 335, 363, 383], "ζ = 1/4*": [11, 15, 25, 26, 38, 51, 63, 87, 89, 115, 133, 139, 147, 154, 161, 167, 168, 181, 185, 186, 188, 337, 365, 383], "ζ = 1/2*": [16, 26, 34, 38, 41, 59, 63, 83, 87, 117, 133, 135, 148, 158, 159, 166, 167, 182, 182, 186, 189, 341, 369, 384], "ζ = 3/4*": [18, 31, 39, 41, 47, 55, 79, 84, 85, 120, 122, 136, 149, 160, 163, 165, 166, 179, 182, 186, 189, 345, 373, 387], "ζ = 1": [19, 33, 39, 44, 51, 53, 77, 84, 99, 111, 121, 137, 149, 160, 164, 165, 166, 177, 182, 186, 189, 346, 374, 388]}}, "density_of_states": {"bin_width_cm-1": 20, "percent_of_modes": [0, 11, 10, 9, 5, 6, 8, 12, 11, 15, 0, 0, 0, 0, 0, 0, 0, 4, 5, 3]}, "mean_frequency_cm-1": 147, "mean_frequency_by_element_cm-1": {"Cu": 121, "Hg": 58, "Si": 328, "Te": 122, "Se": 150}, "debye_temperature_of_the_mean_frequency_K": 281, "widest_gap_cm-1": 143, "branch_groups": [{"branches": 21, "range_cm-1": [0, 192], "kinetic_energy_percent": {"Cu": 29, "Te": 28, "Se": 27, "Hg": 14}}, {"branches": 1, "range_cm-1": [335, 351], "kinetic_energy_percent": {"Si": 89, "Te": 10}}, {"branches": 2, "range_cm-1": [363, 393], "kinetic_energy_percent": {"Si": 85, "Se": 13}}], "zero_point_energy_meV_per_atom": 27.2, "vibrational_free_energy_meV_per_atom": {"50 K": 26, "100 K": 19, "200 K": -7, "298 K": -43, "600 K": -199, "1000 K": -465}, "vibrational_entropy_J_per_K_mol_atoms": {"50 K": 7.6, "100 K": 17.3, "200 K": 31.2, "298 K": 40.4, "600 K": 57.3, "1000 K": 69.9}, "isochoric_heat_capacity_J_per_K_mol_atoms": {"50 K": 10.4, "100 K": 17.4, "200 K": 22.2, "298 K": 23.6, "600 K": 24.6, "1000 K": 24.8}, "isochoric_specific_heat_at_298_K_J_per_g_K": 0.245, "mean_on_site_force_constant_N_per_m": {"Cu": 66, "Hg": 63, "Si": 193, "Te": 142, "Se": 126}, "rms_displacement_along_one_axis_at_298_K_Å": {"Cu": 0.139, "Hg": 0.17, "Si": 0.099, "Te": 0.109, "Se": 0.112}, "rms_displacement_along_one_axis_at_0_K_Å": {"Cu": 0.054, "Hg": 0.047, "Si": 0.05, "Te": 0.039, "Se": 0.044}, "rms_displacement_by_axis_at_298_K_Å": {"Cu": {"a": 0.134, "b": 0.138, "c": 0.144}, "Hg": {"a": 0.211, "b": 0.131, "c": 0.159}, "Si": {"a": 0.102, "b": 0.097, "c": 0.096}, "Te": {"a": 0.116, "b": 0.104, "c": 0.107}, "Se": {"a": 0.109, "b": 0.108, "c": 0.117}}}, "ground_state": {"method": "r²SCAN+rVV10", "program": "dft", "energy_above_hull_meV_per_atom": 37, "magnetic_order": "none"}, "notes_on_the_results": {"notes": ["For the interpolation, each force constant is shared among its pair's periodic images, with weights that fall as the seventh power of their distance, and the shares are then adjusted to meet Born and Huang's conditions of rotational invariance and zero stress. That leaves the modes at the superlattice's own wavevectors as they were calculated.", "With so small a gap the electrons are smeared by 0.15 eV, as a metal's are, which can put some of them across it.", "The zone's boundary is listed only where a wave doubles the cell. The softest mode there has 78% of its kinetic energy on Hg and 10% on Se, and moves the atoms mostly along a. Hg moves furthest.", "The dispersion's lines are in the reciprocal axes of the conventional cell, and run from Γ up to the wave that doubles the primitive cell. A point with * is interpolated, which is least sure for the lowest branches, and can make a real mode imaginary, or an imaginary one real. Without the LO–TO splitting, its longitudinal modes may be too low at ζ = 0, and any interpolated point is less sure."]}, "run_times": {"this_property": ["r²SCAN+rVV10 single point, 71 runs: from 22 s (8 atoms, 576 k-points) to 3.1 min (16 atoms, 576 k-points) on 16 vCPUs (AMD EPYC), summing to 82 min.", "phonopy, phonon spectrum and thermal properties from given force constants (8 atoms): 2 s on 4 vCPUs (AMD EPYC).", "phonopy, phonon spectrum and thermal properties from given force constants (8 atoms): 1 s on 1 vCPU (Intel Xeon).", "phonopy, phonon density of states from given force constants (8 atoms): 1 s on 1 vCPU (Intel Xeon).", "phonopy, phonon dispersion from given force constants (8 atoms): 1 s on 1 vCPU (Intel Xeon).", "Together these used 22 vCPU-hours."]}}